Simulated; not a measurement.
{"formula": "AgAsSe2", "space_group": "R-3m", "property": "relaxed structure and formation energy", "method": {"name": "r²SCAN", "program": "dft", "known_error": "On compounds other than oxides and halides in our tests, it missed measured formation enthalpies by 0.06 eV per atom and volumes by 1.6% on average. Its competing phases and elements may have used one too. Put on one zero, their energies agreed within 0.13 meV per atom in nine of ten, but about one magnetic run in fifty ended in another state."}, "notes": ["A learned potential took the relaxation's first steps, and DFT finished it. No distortion of lower symmetry was looked for, except any that an order of spins or orbitals brings, so the crystal may be unstable against one.", "The hull is built from a list of measured and predicted phases of these elements, in the same method. Most of those were relaxed by a learned potential and then loosely by DFT, which in a few left the potential's cell as it was.", "In our tests the cohesive energies of 22 transition metals missed by 0.4 eV per atom on average, and a compound carries its elements' errors in proportion.", "The formation energy is relative to fcc Ag, black As (not its usual form) and trigonal Se.", "A real form can lie above another if it is made at high pressure or temperature. DFT can also misrank two forms, as r²SCAN puts rutile above anatase, and hcp Co above bcc.", "r²SCAN puts Cu's and Ag's filled d levels too high, so such a compound's gap is typically 0.6 to 1.1 eV too narrow, and can close."], "caution": "Some of these results are doubtful; see the notes after them.", "structure": {"cell": {"a": 3.893, "c": 19.609}, "sites": [["Ag", "3a", 0, 0, 0], ["As", "3b", 0, 0, 0.5], ["Se", "6c", 0, 0, 0.2455]], "relaxed_in": "r²SCAN", "before_relaxation": {"source": "a measured one from the Crystallography Open Database", "space_group": "R-3m", "cell": {"a": 3.915, "c": 20.376}, "sites": [["Ag", "3a", 0, 0, 0], ["As", "3b", 0, 0, 0.5], ["Se", "6c", 0, 0, 0.24]]}}, "values": {"formation_energy_eV_per_atom": -0.082, "energy_above_hull_meV_per_atom": 69, "cohesive_energy_eV_per_atom": 2.78, "band_gap_eV": 0.11, "gap_is_direct": false, "least_direct_gap_eV": 0.94, "density_g_per_cm3": 6.59, "volume_Å3_per_atom": 21.45, "magnetic_order": "none", "dimensions_of_bonding": 3, "is_polar": false, "nearest_neighbours_Å": {"As–Se": 2.73, "Ag–Se": 2.83}, "neighbours": {"Ag": "6 Se at 2.83 Å [AgSe₆ octahedron, angles 87 to 93°]", "As": "6 Se at 2.73 Å [AsSe₆ octahedron]", "Se": "3 As at 2.73 Å and 3 Ag at 2.83 Å"}, "shortest_distances_of_other_pairs_Å": {"Ag–Ag": 3.89}, "lowest_mixture_of_other_formulas": [{"formula": "Ag3AsSe3", "space_group": "Pnma", "share_of_atoms": 0.583, "formation_energy_eV_per_atom": -0.153}, {"formula": "As2Se3", "space_group": "P2_1/c", "share_of_atoms": 0.417, "formation_energy_eV_per_atom": -0.141, "structure_is_from": "the Materials Project"}], "energy_above_that_mixture_meV_per_atom": 66}, "measured": ["Measured at an unlisted temperature: a = 3.915 Å and c = 20.376 Å (Izvestiya Vysshikh Uchebnykh Zavedenii, Khimiya i Khimicheskaya Tekhnologiya 28, 7, 1985; COD 1509200). The relaxed volume is 4.8% smaller. In the measured cell, the relaxed fractional coordinates put every atom within 0.12 Å of its measured place.", "Measured on AgAsSe2 (rocksalt (B1), Fm-3m): band gap 0.9 eV.", "Measured on AgAsSe2 (phase not stated): formation enthalpy -54.4 kJ/mol (298 K, EMF).", "Measured on AgAsSe2 (phase not stated): formation enthalpy -54.4 kJ/mol, or -0.141 eV/atom (298 K, EMF).", "Measured: volume 22.54 Å³/atom (diffraction)."], "notes_on_the_results": {"notes": ["With a gap as narrow as this crystal's, r²SCAN can put the wrong valley lowest, as it does in Ge.", "Through its 6 Se, Ag shares edges with 6 Ag and 6 As, and corners with 6 As. Through its 6 Se, As shares edges with 6 Ag and 6 As, and corners with 6 Ag.", "The crystal lies 69 meV per atom above another structure of this formula, one built by analogy with a form of AgAsS₂, in space group R-3. That structure has a formation energy of −0.152 eV per atom and 25.1 Å³ per atom, and is listed with 24 atoms in its primitive cell. On its own mesh of k-points, that structure's gap is 1.4 eV in r²SCAN.", "The relaxed crystal is itself among the listed phases, one from the Materials Project, and the Materials Project or the COD lists a sample in its space group.", "No moments survive from a start with parallel spins.", "The band gap is indirect, from a point near k = (0.21, 0.21, 0) to a point near k = (0, 0.18, 0.35). The least direct gap lies at a point near k = (0, 0.18, 0.19). Here k is in the reciprocal axes of the conventional cell."]}, "run_times": {"relaxation_and_ground_state": ["r²SCAN single point, 5 runs (4 atoms): from 5 s (196 k-points, light settings) to 7 s (500 k-points) on 4 vCPUs (AMD EPYC), summing to 31 s.", "r²SCAN relaxation (4 atoms, 256 k-points, 5 steps): 8 s on 4 vCPUs (AMD EPYC).", "r²SCAN single point with band energies, 4 runs (4 atoms, 256 k-points): from 5 s (bands at 11 k-points) to 9 s (bands at 156 k-points) on 4 vCPUs (AMD EPYC), summing to 27 s.", "Together these used 4.4 vCPU-minutes."]}}